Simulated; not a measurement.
{"formula": "Sc3Ni2Au", "space_group": "P4/mmm", "property": "relaxed structure and formation energy", "method": {"name": "r²SCAN", "program": "our DFT code", "known_error": "On alloys and other crystals with few anions or none in our tests, it missed measured formation enthalpies by 0.05 eV per atom and volumes by 1.5% on average. Its competing phases and elements may have used any of our builds. Put on one zero, their energies agreed within 0.13 meV per atom in nine of ten, but about one magnetic run in fifty ended in another state."}, "notes": ["A learned potential took the relaxation's first steps, and DFT finished it. No distortion of lower symmetry was looked for, except any that an order of spins or orbitals brings, so the crystal may be unstable against one.", "The values with spin–orbit coupling rest on a further run, with no atom moved. All the others leave it out. In our tests on six compounds, our DFT code and VASP differed by 0.01 eV per atom on average in the coupling's effect on the formation energy.", "The hull is built from a list of measured and predicted phases of these elements, in the same method. Most of those were relaxed by a learned potential and then loosely by DFT, which in a few left the potential's cell as it was.", "In our tests the cohesive energies of 22 transition metals missed by 0.4 eV per atom on average, and a compound carries its elements' errors in proportion.", "The states at the Fermi level are averaged over about 0.1 eV.", "A label such as Sc1 counts that element's sites, in the structure's order.", "The formation energy is relative to hcp Sc (ferromagnetic in r²SCAN, unlike the real metal; the moments lower that metal by about 40 meV per Sc atom), ferromagnetic fcc Ni and fcc Au.", "Our list of phases has no other structure of this formula, so none was compared."], "structure": {"cell": {"a": 3.2, "c": 9.874}, "sites": [["Sc", "1a", 0, 0, 0], ["Sc", "2g", 0, 0, 0.3136], ["Ni", "2h", 0.5, 0.5, 0.1581], ["Au", "1d", 0.5, 0.5, 0.5]], "relaxed_in": "r²SCAN", "before_relaxation": {"source": "a calculated one from the Alexandria database", "space_group": "P4/mmm", "cell": {"a": 3.244, "c": 9.85}, "sites": [["Sc", "1a", 0, 0, 0], ["Sc", "2g", 0, 0, 0.3141], ["Ni", "2h", 0.5, 0.5, 0.1584], ["Au", "1d", 0.5, 0.5, 0.5]]}}, "values": {"formation_energy_eV_per_atom": -0.586, "energy_above_hull_meV_per_atom": 15, "cohesive_energy_eV_per_atom": 4.72, "band_gap_eV": 0.0, "states_at_fermi_level_per_eV_per_atom": 0.69, "unenhanced_sommerfeld_coefficient_mJ_per_K2_per_mol_of_atoms": 1.62, "density_g_per_cm3": 7.38, "volume_Å3_per_atom": 16.85, "magnetic_order": "none", "formation_energy_with_spin_orbit_eV_per_atom": -0.597, "band_gap_with_spin_orbit_eV": 0.0, "states_at_fermi_level_with_spin_orbit_per_eV_per_atom": 0.66, "dimensions_of_bonding": 3, "is_polar": false, "nearest_neighbours_Å": {"Sc–Ni": 2.74, "Sc–Au": 2.92}, "neighbours": {"Sc1": "8 Ni at 2.75 Å and 6 Sc (2 at 3.10 and 4 at 3.20 Å)", "Sc2": "4 Ni at 2.74 Å, 4 Au at 2.92 Å and 6 Sc (1 at 3.10, 4 at 3.20 and 1 at 3.68 Å)", "Ni": "8 Sc (4 at 2.74 and 4 at 2.75 Å) and 5 Ni (1 at 3.12 and 4 at 3.20 Å)", "Au": "8 Sc at 2.92 Å and 4 Au at 3.20 Å"}, "shortest_distances_of_other_pairs_Å": {"Ni–Au": 3.38}, "lowest_mixture_of_other_formulas": [{"formula": "Sc2Au", "space_group": "Pnma", "share_of_atoms": 0.5, "formation_energy_eV_per_atom": -0.715, "structure_is_from": "the Materials Project"}, {"formula": "ScNi2", "space_group": "Fd-3m", "share_of_atoms": 0.5, "formation_energy_eV_per_atom": -0.488, "structure_is_from": "the Materials Project"}], "energy_above_that_mixture_meV_per_atom": 15}, "notes_on_the_results": {"notes": ["No lower state came from starting with parallel or opposed spins."]}, "run_times": {"relaxation_and_ground_state": ["The learned potential PET-OMat, first guess at the structure, which DFT may not use (6 atoms): 10 s on 4 vCPUs (AMD EPYC).", "Our DFT code, r²SCAN single point, 13 runs: from 7 s (6 atoms, 400 k-points, light settings) to 33 s (12 atoms, 200 k-points, spin-polarised, light settings) on 4 vCPUs (AMD EPYC), summing to 3.3 min.", "Our DFT code, r²SCAN relaxation (6 atoms, 384 k-points, 4 steps): 13 s on 4 vCPUs (AMD EPYC).", "Our DFT code, r²SCAN relaxation (6 atoms, 864 k-points, 5 steps): 10 s on 16 vCPUs (AMD EPYC).", "Our DFT code, r²SCAN single point with band energies (6 atoms, 432 k-points, bands at 211 k-points): 18 s on 4 vCPUs (AMD EPYC).", "Our DFT code, r²SCAN single point with density of states (6 atoms, 243 k-points, 1,944-point k-mesh for the density of states): 13 s on 4 vCPUs (AMD EPYC).", "Our DFT code, r²SCAN+SOC single point with density of states (6 atoms, 243 k-points, 1,944-point k-mesh for the density of states): 14 s on 16 vCPUs (AMD EPYC).", "Together these used 23 vCPU-minutes."]}}